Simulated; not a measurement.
{"formula": "Pb2YUS6", "space_group": "R3", "property": "magnetic ground state among collinear orders", "method": {"name": "r²SCAN+rVV10", "program": "dft", "known_error": "On compounds of Ce, Yb and the actinides in our tests, it told rightly whether a magnet has a net moment or is an antiferromagnet in 29 of 41, and gave moments to 30 of 43 that have no magnetic order. Its competing phases and elements may have used any of our builds. Put on one zero, their energies agreed within 0.13 meV per atom in nine of ten, but about one magnetic run in fifty ended in another state."}, "notes": ["The moments are spins alone, and a site's is that within a sphere whose radius is about 0.4 of its atom's shortest bond.", "A label such as S1 counts that element's sites, in the structure's order.", "The values with spin–orbit coupling rest on a further run, with no atom moved and the spins started along c. All the others leave it out. A small change in an actinide's spin doesn't show that the coupling matters little.", "A partly filled 5f shell has several states in r²SCAN, and a calculation can end in one that is up to 0.1 eV per atom above the lowest, with another gap and another ranking of the magnetic orders.", "The moments on uranium are the spins alone, without the orbital moment, which opposes the spin and is usually as large or larger. The real moments on uranium, and their order, may be quite different, or they may vanish.", "r²SCAN puts the filled 5f levels of uranium too high and the empty ones too low, so the real gap may be much wider than r²SCAN's.", "With spin–orbit coupling a gap in r²SCAN+rVV10 is usually too narrow, so it needn't be nearer the real one than the gap without."], "caution": "Some of these results are doubtful; see the notes after them.", "structure": {"cell": {"a": 7.153, "c": 17.985}, "sites": [["Pb", "3a", 0, 0, 0], ["Pb", "3a", 0, 0, 0.4968], ["Y", "3a", 0, 0, 0.2091], ["U", "3a", 0, 0, 0.7061], ["S", "9b", 0.0665, 0.3393, 0.7814], ["S", "9b", 0.069, 0.7121, 0.2829]], "relaxed_in": "r²SCAN+rVV10", "starting_structure": "a calculated one from the Alexandria database"}, "values": {"magnetic_order": "antiferromagnetic", "kind_of_order_is_decided_in_this_method": true, "net_moment_μB_per_formula_unit": 0.0, "site_moments_μB": {"U": [1.19, -1.19], "S1": [0.04, -0.04], "S2": [0.04, -0.04]}, "with_spin_orbit": {"sizes_of_spin_moments_μB": {"U": 1.07}}, "without_it_on_the_same_k_points": {"sizes_of_spin_moments_μB": {"U": 1.19}}, "list_of_orders": [{"order": "the ground state's order (spins opposed in none of the U–U pairs at 7.15 Å and all at 7.28 Å)", "energy_meV_per_magnetic_atom": -0.8}, {"order": "spins opposed in 2/3 of the U–U pairs at 7.15 Å and 1/3 at 7.28 Å", "energy_meV_per_magnetic_atom": -0.7}, {"order": "spins opposed in 2/3 of the U–U pairs at 7.15 Å and 2/3 at 7.28 Å", "energy_meV_per_magnetic_atom": -0.2}, {"order": "parallel spins", "energy_meV_per_magnetic_atom": 0}]}, "ground_state": {"method": "r²SCAN+rVV10", "program": "dft", "energy_above_hull_meV_per_atom": 44}, "notes_on_the_results": {"notes": ["By their coarse meshes of k-points, the list's energies can be several meV off.", "Spins are parallel out to 7.15 Å, and opposed in all of the U–U pairs at 7.28 Å and in all at 10.21 Å. The spins form alternating (001) layers, 6.0 Å apart. With its spins parallel, the net moment is 1.00 μB per formula unit, which counts the spin outside the spheres too. The spins lie 7.2 Å or more apart and hardly couple, so they would be paramagnetic at all but the lowest temperatures.", "This is the lowest state found from five collinear starts. The list's distances and energies, per U, are from rougher runs with fewer k-points, on the structure relaxed from parallel spins. With the full k-points, and relaxed only where that promised a gain, this state lies 0.8 meV per U below parallel spins. Relaxing this order promised next to no gain, so its structure is the one to which the parallel start relaxed. The list leaves out the state without moments, which lies at +655."]}}